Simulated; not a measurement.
{"formula": "BiMo2O7(O3)", "space_group": "P2_1/m", "property": "a calculation that gave no result", "of": {"calculation": "magnetocrystalline anisotropy", "settings": {"functional": "r2SCAN", "self-consistent": false}}, "method": {"name": "magnetocrystalline anisotropy, for the crystal as relaxed in r²SCAN+rVV10", "program": "dft"}, "notes": ["The remaining notes are on the crystal's structure and ground state.", "r²SCAN+rVV10 can choose the wrong magnetic order, or give one to a crystal that really has none."], "caution": "The crystal's structure or ground state is in some doubt; see the notes after the results.", "structure": {"cell": {"a": 5.701, "b": 11.502, "c": 6.155, "beta": 115.14}, "sites": [["Bi", "2e", 0.2461, 0.25, 0.1433], ["Mo", "4f", 0.4087, 0.596, 0.2952], ["O", "2e", 0.5148, 0.25, 0.5536], ["O", "2e", 0.9468, 0.25, 0.4288], ["O", "4f", 0.0144, 0.154, 0.3453], ["O", "4f", 0.079, 0.6168, 0.1369], ["O", "4f", 0.4479, 0.0662, 0.3382], ["O", "4f", 0.4498, 0.1243, 0.8942]], "relaxed_in": "r²SCAN+rVV10", "starting_structure": "a calculated one from the Alexandria database"}, "ground_state": {"method": "r²SCAN+rVV10", "program": "dft", "energy_above_hull_meV_per_atom": 133, "magnetic_order": "ferromagnetic", "kind_of_order_is_decided_in_this_method": false}, "notes_on_the_results": {"notes": ["The anisotropy is not settled, since second variation couldn't be solved, and self-consistent runs alone aren't made for an order of so low a symmetry. The finest k-mesh has 24 points, with a smearing of 0.05 eV.", "The remaining notes are on the crystal's structure and ground state.", "The magnetic order is undecided, since the lowest states are too close to rank with confidence.", "Where a spin is spread over several atoms, as here, the gap in r²SCAN+rVV10 was typically about half of HSE06's in our tests."]}, "run_times": {"this_calculation": ["r²SCAN single point with force-theorem magnetic anisotropy, stopped by an error (26 atoms, 24 k-points, spin-polarised): 39 s on 16 vCPUs (AMD EPYC).", "r²SCAN single point (26 atoms, 24 k-points, spin-polarised): 30 s on 4 vCPUs (AMD EPYC).", "pymatgen, Ewald sums of magnetic dipoles: 1 s on 4 vCPUs (Intel Xeon).", "Together these used 12 vCPU-minutes."]}}